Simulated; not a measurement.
{"formula": "La6GeSb2Se3", "space_group": "C2/m", "property": "plasma frequency and Fermi velocity", "method": {"name": "r²SCAN+rVV10", "program": "The DFT code and BoltzTraP2 26.3.1", "known_error": "In our tests on 28 metals, its plasma frequencies missed the measured ones by 13% in the median and were mostly too high, most of all in the magnets Fe and FeSn, at 1.7 and 2.6 times the measured."}, "notes": ["BoltzTraP2 interpolated the bands from 1171 irreducible k-points. The sums over the Fermi surface are at 300 K, without spin–orbit coupling. The plasma frequency is Drude's, unscreened. All electrons are taken to have one mean free path λ, which isn't calculated. Correlations that make electrons heavier are left out."], "structure": {"cell": {"a": 19.284, "b": 4.448, "c": 8.854, "beta": 102.52}, "sites": [["La", "4i", 0.1622, 0, 0.0747], ["La", "4i", 0.1635, 0, 0.5885], ["La", "4i", 0.4979, 0, 0.2388], ["Ge", "2a", 0, 0, 0], ["Sb", "4i", 0.3329, 0, 0.6657], ["Se", "2c", 0, 0, 0.5], ["Se", "4i", 0.3318, 0, 0.1661]], "relaxed_in": "r²SCAN+rVV10", "starting_structure": "a calculated one from the Alexandria database"}, "values": {"plasma_frequency_eV": 3.31, "rms_fermi_velocity_1e5_m_per_s": 6.16, "resistivity_times_mean_free_path_1e-16_ohm_m2": 28.2, "lowest_plasma_frequency_eV": 3.25, "highest_plasma_frequency_eV": 3.39, "resistivity_times_mean_free_path_along_best_axis_1e-16_ohm_m2": 26.9, "resistivity_times_mean_free_path_along_worst_axis_1e-16_ohm_m2": 29.1}, "ground_state": {"method": "r²SCAN+rVV10", "program": "dft", "energy_above_hull_meV_per_atom": 25, "magnetic_order": "none"}, "notes_on_the_results": {"notes": ["The plasma frequency is 3.39 eV along b, 3.30 at 2° from [10−1] and 3.25 at 24° from the normal to the ab plane, with a root mean square of 3.31. On their own k-mesh, these sums have 0.34 states per eV and atom at the Fermi level.", "The resistivity times λ is 26.9 × 10⁻¹⁶ Ω m² along b, 28.9 at 6° from [101] and 29.1 at 20° from c, with a harmonic mean of 28.2."]}, "run_times": {"this_property": ["r²SCAN+rVV10 single point with band energies, 7 runs (12 atoms, 144 k-points): from 23 s (bands at 69 k-points) to 97 s (bands at 1,171 k-points) on 16 vCPUs (AMD EPYC), summing to 5.3 min.", "BoltzTraP2, band interpolation and Boltzmann transport, 4 runs (12 atoms, 4 bands): from 3 s (69 irreducible k-points) to 6 s (1,171 irreducible k-points) on 4 vCPUs (AMD EPYC), summing to 15 s.", "Together these used 86 vCPU-minutes."]}}